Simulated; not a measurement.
{"formula": "Pu2IBr3", "space_group": "C2/m", "property": "band gap", "method": {"name": "HSE06, without phonons or spin–orbit coupling", "program": "dft", "known_error": "In our tests HSE06 left no gap in two magnets that are measured to have one of about 1 eV or more."}, "notes": ["The calculation keeps the crystal's symmetry, so it could miss a gap that needs orbitals or charges to order, or atoms to pair.", "The remaining notes are on the crystal's structure and ground state.", "A partly filled 5f shell has several states in r²SCAN, and a calculation can end in one that is up to 0.1 eV per atom above the lowest, with another gap and another ranking of the magnetic orders. In our tests, r²SCAN's volumes for metals with moments on plutonium ran from 6% too small to 10% too large. In our tests, r²SCAN put plutonium's dihalides, Pu₂Cl₅ and Pu₂Br₅ 50 to 150 meV per atom below mixtures of the metal and the trihalide. That is doubtful, since a study of the phase diagram of Pu and PuCl₃ found no lower chloride (Los Alamos report LADC-5728).", "The ground state's moments on plutonium are the spins alone, without the orbital moments that spin–orbit coupling brings. The real moments on plutonium, and their order, may be quite different, and in many such metals they vanish.", "Spin–orbit coupling, which is left out, splits the 5f bands of plutonium, and DFT can miss strong correlation in them, so the real states at the Fermi level may be quite different.", "Without a U, r²SCAN+rVV10 can turn an insulating oxide or halide with moments into a metal.", "r²SCAN+rVV10 can give a metal moments that are too large, or that the real one lacks, and can choose the wrong order."], "caution": "The crystal's structure or ground state is in some doubt; see the notes after the results.", "structure": {"cell": {"a": 15.742, "b": 4.051, "c": 13.993, "beta": 117.3}, "sites": [["Pu", "4i", 0.2488, 0, 0.3659], ["Pu", "4i", 0.2491, 0, 0.8841], ["I", "4i", 0.4004, 0, 0.2808], ["Br", "4i", 0.1125, 0, 0.9754], ["Br", "4i", 0.1268, 0, 0.4774], ["Br", "4i", 0.3802, 0, 0.7814]], "relaxed_in": "r²SCAN+rVV10", "starting_structure": "a calculated one from the Alexandria database"}, "values": {"band_gap_eV": 0.0}, "ground_state": {"method": "r²SCAN+rVV10", "program": "dft", "energy_above_hull_meV_per_atom": 39, "band_gap_eV": 0.0, "magnetic_order": "antiferromagnetic", "kind_of_order_is_decided_in_this_method": false}, "notes_on_the_results": {"notes": ["The remaining notes are on the crystal's structure and ground state.", "The magnetic order is undecided, since the lowest states are too close to rank with confidence.", "In its magnetic order, a distortion shifts atoms by up to 0.06 Å, which is averaged out in the structure that is given."]}, "run_times": {"this_property": ["HSE06 single point with band energies, 2 runs (48 atoms, 4 k-points, bands at 3 k-points, spin-polarised): 7.1 to 8.2 h each on 32 vCPUs (Intel Xeon).", "PBEsol+U single point (48 atoms, 4 k-points, spin-polarised): 6.7 min on 16 vCPUs (Intel Xeon).", "PBEsol+U search for the lowest filling of the orbitals, with its SCF unconverged (48 atoms, 4 k-points, spin-polarised, light settings): 12 min on 4 vCPUs (Intel Xeon).", "Together these used 492 vCPU-hours."]}}